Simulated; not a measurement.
{"formula": "Cu2FeSiSe4", "space_group": "I-42m", "property": "band gap and magnetic moments under pressure", "method": {"name": "r²SCAN, from cells of slightly less and more volume with the shape and atoms relaxed, at 0 K", "program": "dft", "known_error": "In our tests of r²SCAN on nine mostly stiff crystals without moments, the gap's dE/d ln V was on average 1.0 eV from the measured one and its dE/dP 7 meV per GPa, though a soft crystal's error per GPa can be many times that, and those tests say nothing of a magnet's slopes."}, "notes": ["The remaining notes are on the crystal's structure and ground state.", "r²SCAN can choose the wrong magnetic order, or give one to a crystal that really has none."], "caution": "Some of these results are doubtful; see the notes after them.", "values": {"gap_slope_with_pressure_meV_per_GPa": -6.3, "gap_slope_with_log_volume_eV": 0.45, "least_direct_gap_slope_with_log_volume_eV": 0.83, "log_moment_slope_with_log_volume": 0.14, "hydrostatic_bulk_modulus_GPa": 71.5}, "structure": {"cell": {"a": 5.562, "c": 10.89}, "sites": [["Cu", "4d", 0, 0.5, 0.25], ["Fe", "2a", 0, 0, 0], ["Si", "2b", 0, 0, 0.5], ["Se", "8i", 0.2384, 0.2384, 0.3758]], "relaxed_in": "r²SCAN", "starting_structure": "a calculated one from the Materials Project"}, "ground_state": {"method": "r²SCAN", "program": "dft", "energy_above_hull_meV_per_atom": 19, "band_gap_eV": 0.76, "magnetic_order": "antiferromagnetic"}, "notes_on_the_results": {"notes": ["With 2% less and more volume (steps of 0.02 in ln V), and the shape and atoms relaxed, in the same magnetic order, the pressure changes by +1.50 and −1.36 GPa, which is a bulk modulus of 71.5 GPa. Each 1% of volume changes a by 0.31% and c by 0.38%.", "The r²SCAN gap changes by −10 meV when squeezed and by +8 meV when stretched, so dE/d ln V is 0.45 eV and dE/dP is −6.3 meV per GPa.", "The least direct gap changes by −18 meV when squeezed and by +15 meV when stretched, so its dE/d ln V is 0.83 eV and its dE/dP is −11.6 meV per GPa.", "The integral of the spin density's size, which is 0.48 μB per atom, changes by −0.28% when squeezed and by +0.26% when stretched, so d ln m/d ln V is 0.14.", "A slope of under 1 eV in the volume is within the method's error, so even its sign is unsure.", "The remaining notes are on the crystal's structure and ground state.", "Without a U, the gap in r²SCAN of a compound with moments on an open d shell can be several times too narrow."]}, "run_times": {"this_property": ["r²SCAN relaxation in a fixed cell, 7 runs (16 atoms, 120 k-points, spin-polarised): from 40 s (1 step) to 3.9 min (5 steps) on 16 vCPUs, summing to 14 min.", "r²SCAN single point with band energies, 3 runs (16 atoms, 120 k-points, spin-polarised): from 42 s to 2.7 min (both of those: bands at 41 k-points) on 16 vCPUs, summing to 4.6 min.", "Together these used 5.0 vCPU-hours."]}}